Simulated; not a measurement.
{"formula": "Ca3Ga2GeSi", "space_group": "Imm2", "property": "electric field gradients and quadrupole couplings", "method": {"name": "r²SCAN", "program": "dft", "known_error": "In our tests on 74 crystals, 83 quadrupole couplings of various elements lay typically 10% from the measured ones, and within 25% four times in five, though small ones can be far off."}, "notes": ["The gradients are for atoms at rest. Vzz is the tensor's principal value of largest size. A coupling is the size of eQVzz/h, for the isotope's tabulated quadrupole moment Q (Stone, IAEA, INDC(NDS)-0833, 2021). A site's number counts its element's sites in the structure's order."], "caution": "Some of these results are doubtful; see the notes after them.", "values": {"sites": {"Ca1": {"Vzz_1e21_V_per_m2": 0.31, "asymmetry": 0.39, "isotope": "43Ca", "quadrupole_coupling_size_MHz": 0.308, "highest_NQR_line_MHz": 0.065}, "Ca2": {"Vzz_1e21_V_per_m2": 0.37, "asymmetry": 0.33, "isotope": "43Ca", "quadrupole_coupling_size_MHz": 0.369, "highest_NQR_line_MHz": 0.078}, "Ca3": {"Vzz_1e21_V_per_m2": -1.52, "asymmetry": 0.17, "isotope": "43Ca", "quadrupole_coupling_size_MHz": 1.5, "highest_NQR_line_MHz": 0.321}, "Ga1": {"Vzz_1e21_V_per_m2": 2.95, "asymmetry": 0.78, "Vzz_axis": "along b", "isotope": "69Ga", "quadrupole_coupling_size_MHz": 12.2, "highest_NQR_line_MHz": 6.69}, "Ga2": {"Vzz_1e21_V_per_m2": -3.25, "asymmetry": 0.64, "Vzz_axis": "along c (towards a neighbouring Ga)", "isotope": "69Ga", "quadrupole_coupling_size_MHz": 13.5, "highest_NQR_line_MHz": 7.17}, "Ge": {"Vzz_1e21_V_per_m2": -3.57, "asymmetry": 0.45, "isotope": "73Ge", "quadrupole_coupling_size_MHz": 16.9, "highest_NQR_line_MHz": 2.77}, "Si": {"Vzz_1e21_V_per_m2": -1.23, "asymmetry": 0.86}}}, "structure": {"cell": {"a": 4.057, "b": 4.506, "c": 18.191}, "sites": [["Ca", "2a", 0, 0, 0], ["Ca", "2a", 0, 0, 0.3683], ["Ca", "2b", 0, 0.5, 0.6832], ["Ga", "2b", 0, 0.5, 0.117], ["Ga", "2b", 0, 0.5, 0.2495], ["Ge", "2a", 0, 0, 0.8285], ["Si", "2a", 0, 0, 0.5417]], "relaxed_in": "r²SCAN", "starting_structure": "a calculated one from the Open Quantum Materials Database"}, "ground_state": {"method": "r²SCAN", "program": "dft", "energy_above_hull_meV_per_atom": 0, "magnetic_order": "none"}, "notes_on_the_results": {"notes": ["By Löwdin's projections, Ga1's p orbital along the axis of Vzz holds 0.91 electrons, and the two across it 0.78 each on average; Ga2's p orbital along the axis of Vzz holds 0.80 electrons, and the two across it 0.81 each on average. These counts move charge from anions to cations, so they compare only between sites with like neighbours, and to about 0.03 electron. In our tests an imbalance of under 0.2 electron followed the gradient poorly.", "At Ca1, Ca2, Ca3, Ge and Si, a coarser mesh of k-points may change the gradient by up to a quarter, or by 0.04 × 10²¹ V/m² where it is small.", "Where the asymmetry is near 1, Vzz's sign and axis say little."]}, "run_times": {"this_property": ["r²SCAN single point with electric field gradients, 2 runs (7 atoms): 16 s (1,296 k-points) and 30 s (2,700 k-points) on 16 vCPUs (AMD EPYC).", "r²SCAN single point (7 atoms, 512 k-points): 41 s on 4 vCPUs (AMD EPYC).", "Together these used 15 vCPU-minutes."]}}